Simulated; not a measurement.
{"formula": "Ba2HfZrO6", "space_group": "Fm-3m", "property": "dielectric response", "method": {"name": "r²SCAN perturbation theory, at 0 K", "program": "dft", "known_error": "In our tests against measurements, in r²SCAN, electronic permittivities under 5, in transition metals' compounds, were typically 10% off (4 crystals), and static ones over 40 were from 6 to 130% too high, the largest worst (8, mostly measured at room temperature)."}, "notes": ["The indices and the reflectance, at normal incidence, hold well below the gap and above the vibrations, and the polarisability is by Clausius and Mossotti's relation.", "Tensors have x along a and y in the plane of a and b, and a Born tensor is that of the atom at its site's listed position, with a row for each direction of the field.", "The listed frequencies are harmonic, at Γ and transverse, with each degenerate set given once. Stability away from Γ wasn't calculated.", "The values leave out spin–orbit coupling.", "The remaining notes are on the crystal's structure and ground state.", "The gap in r²SCAN is typically 20 to 30% too narrow, by our tests."], "structure": {"cell": {"a": 8.382}, "sites": [["Ba", "8c", 0.25, 0.25, 0.25], ["Hf", "4a", 0, 0, 0], ["Zr", "4b", 0.5, 0.5, 0.5], ["O", "24e", 0.2491, 0, 0]], "relaxed_in": "r²SCAN", "starting_structure": "a calculated one from the Alexandria database"}, "values": {"static_permittivity": 44.6, "electronic_permittivity": 4.41, "ionic_permittivity": 40.2, "refractive_index": 2.1, "principal_refractive_indices": [2.1, 2.1, 2.1], "birefringence": 0.0, "reflectance_below_the_gap": 0.126, "electronic_polarisability_Å3_per_formula_unit": 18.7, "static_permittivity_tensor": [[44.6, 0, 0], [0, 44.6, 0], [0, 0, 44.6]], "electronic_permittivity_tensor": [[4.41, 0, 0], [0, 4.41, 0], [0, 0, 4.41]], "born_charges_e": [{"site": "Ba", "mean": 2.72}, {"site": "Hf", "mean": 5.88}, {"site": "Zr", "mean": 5.9}, {"site": "O", "mean": -2.87, "tensor": [[-4.62, 0, 0], [0, -2.0, 0], [0, 0, -2.0]]}], "infrared_active_frequencies_cm-1": [108, 190, 271, 507], "permittivity_that_each_adds": [17.3, 20.2, 0.9, 1.77], "other_optical_frequencies_cm-1": [43, 104, 209, 375, 551, 808], "highest_polar_longitudinal_frequency_cm-1": 686}, "ground_state": {"method": "r²SCAN", "program": "dft", "energy_above_hull_meV_per_atom": 0, "magnetic_order": "none"}, "notes_on_the_results": {"notes": ["Of the 40.2 that the ions add to the mean permittivity, 20.2 comes from the vibration at 190 cm⁻¹ (kinetic energy 57% O and 35% Hf) and 17.3 from that at 108 cm⁻¹ (54% Ba, 27% O and 14% Hf). The polar vibrations' mean frequency, weighted by what each adds and taken over inverse squares, is 139 cm⁻¹.", "The lowest optical vibration's kinetic energy is 100% O, and the highest one's 100% O.", "The structure's symmetry forbids piezoelectricity."]}, "run_times": {"this_property": ["r²SCAN DFPT Γ-point phonons, permittivity and Born charges with their ground state (10 atoms, 4×4×4 k-mesh, further k-points of its own for the field's response): 54 s on 4 vCPUs (AMD EPYC)."]}}